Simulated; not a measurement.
{"formula": "Sn2P2O7", "space_group": "P2_1/c", "property": "Bader charges", "method": {"name": "r²SCAN, with Bader's analysis of the density", "program": "our DFT code", "known_error": "In our tests on over 100 crystals, our DFT code's and VASP's mean charges of an element differed by 0.01 e in the median, and by about 0.3 e at most, in perchlorates, where our DFT code's match a calculation with all the electrons."}, "notes": ["Sites are numbered by element in the order of the structure's list, and are given only where an element's atoms differ by 0.05 e or more.", "A Bader charge is not an oxidation state: in a salt it's usually smaller, and in an alloy it also counts how the atoms share the space.", "Our own script averages the atoms' charges, and gives any maximum of the density on a bond between two like atoms of a non-metal or metalloid to those atoms.", "The values leave out spin–orbit coupling.", "The remaining notes are on the crystal's structure and ground state.", "The gap in r²SCAN is typically 20 to 30% too narrow, by our tests."], "caution": "The crystal's structure or ground state is in some doubt; see the notes after the results.", "structure": {"cell": {"a": 5.227, "b": 9.661, "c": 7.443, "beta": 115.21}, "sites": [["Sn", "4e", 0.3535, 0.1178, 0.6408], ["P", "4e", 0.116, 0.6079, 0.3917], ["O", "2a", 0, 0, 0], ["O", "4e", 0.0846, 0.2302, 0.171], ["O", "4e", 0.1033, 0.5367, 0.2047], ["O", "4e", 0.4147, 0.6454, 0.5359]], "relaxed_in": "r²SCAN", "starting_structure": "a calculated one from the Materials Project"}, "values": {"mean_charges_e": {"Sn": 1.54, "P": 3.9, "O": -1.55}, "charges_of_unlike_sites_e": {"O1": -1.65, "O2": -1.54, "O3": -1.53, "O4": -1.54}, "mean_basin_volumes_Å3": {"Sn": 24.2, "P": 2.8, "O": 16.6}}, "ground_state": {"method": "r²SCAN", "program": "our DFT code", "energy_above_hull_meV_per_atom": 16, "magnetic_order": "none"}, "notes_on_the_results": {"notes": ["The remaining notes are on the crystal's structure and ground state.", "The crystal lies 16 meV per atom above another structure of this formula, a measured one (COD 4000542) in space group P-1."]}, "run_times": {"this_property": ["Our DFT code, r²SCAN single point with Bader charges (22 atoms, 120 k-points): 18 s on 16 vCPUs (AMD EPYC)."]}}